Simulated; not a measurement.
{"material": "amorphous Sm₀.₈Nb₀.₂O₁.₇ on GaN", "family": "amorphous insulators on GaN and silicon carbide", "design": {"channel": "GaN", "host": "Sm", "guest": "Nb", "share": 0.2, "nitrogen": 0}, "what": "one cell of amorphous Sm₀.₈Nb₀.₂O₁.₇", "formula": "Nb7Sm29O61", "method": "Quenched from the melt with the learned potential PET-MAD, which also gave the vibrations, and relaxed with its cell in r²SCAN (our DFT code). The gap with vibrations is from one snapshot, so its difference from the gap at rest is noisy. A gap is at Γ. It passes over one filled level for every 20 anions, and up to as many empty ones that are spread over fewer than ten atoms. The optical permittivity is from r²SCAN in VASP.", "check_against_measurements": {"summary": "Barriers for holes were compared with 18 photoemission values from three groups, mostly of simple oxides on GaN. A change of insulator within one group's values was 0.63 eV off, against 1.03 eV for predicting no change, but among the metal oxides alone it was hardly better than predicting no change. Barriers for electrons failed the same check (1.6 eV off, no better than no change), and oxynitrides, the interface's own dipole and the other properties are unchecked.", "properties": {"barrier for holes": {"bar": "missed, with an error in a change of 0.63 eV, where 0.5 was allowed and predicting no change gives 1.03", "least_change_taken_as_resolved": "0.65 eV"}}, "failed": {"barrier for electrons": "an error in a change of 1.63 eV, against a bar of 0.50 and 1.60 for predicting no change"}}, "known_limit": "Against 12 measured cases on GaN and SiC, ten of this method's conduction edges were within about 0.8 eV, as often high as low. MgO's was about 3 eV too low, and that of an oxide of Al and Ti 1.5 eV too high. So a change in the barrier for electrons between insulators was no better than predicting none. Where our DFT code holds a lanthanide's 4f shell in the core, it uses pslibrary's PAW files with an added f projector. That projector was set by agreement with VASP, so a repeat in VASP isn't wholly independent.", "caveats": ["The learned potential treated Sm as Y. DFT has Sm with its 4f shell in the core, so the edges leave out any 4f levels.", "By our own rule, a cell is partly crystallised if its cations' strongest Bragg peak is over half a perfect crystal's. Glassy ones have 0.15 to 0.4 of it, and some lie between.", "The hybrid's gaps of these glasses can miss those of real films by about 2 eV either way. Silica's is 9.9 eV against a measured 8.9 (Afanas'ev and Stesmans, 2000), and MgO's barriers on GaN are 2.3 eV for holes and 0.1 for electrons, against a measured 1.2 and 2.8 (Supardan and colleagues, 2019)."], "quench_ps": 14.1, "partly_crystallised": false, "density_g_cm3": 6.638, "optical_permittivity_zz": 4.081, "gap_ev": {"r2scan": 3.928, "hse06": 4.995, "dielectric_dependent_pbe0": 5.717, "dielectric_dependent_pbe0_with_vibrations": 5.485}, "cations": {"Nb": {"anions_around": 5.571, "median_bond_angstrom": 1.961}, "Sm": {"anions_around": 6.586, "median_bond_angstrom": 2.378}}, "largest_force_left_ev_angstrom": 0.038, "structure_from_learned_potential": {"lattice_angstrom": [[11.343, 0.0, 0.0], [0.0, 11.343, 0.0], [0.0, 0.0, 11.343]], "sites_fractional": [["O", 0.7891, 0.3043, 0.8358], ["O", 0.3304, 0.7748, 0.247], ["O", 0.3933, 0.8758, 0.9103], ["O", 0.0677, 0.3912, 0.7518], ["Nb", 0.8711, 0.71, 0.5309], ["Sm", 0.6757, 0.4912, 0.5133], ["O", 0.2434, 0.6806, 0.4918], ["Sm", 0.4763, 0.2097, 0.4925], ["Sm", 0.9802, 0.311, 0.1368], ["O", 0.1479, 0.3378, 0.0214], ["O", 0.9251, 0.2176, 0.3074], ["Sm", 0.2522, 0.4775, 0.41], ["O", 0.6237, 0.4512, 0.113], ["O", 0.8276, 0.3916, 0.6096], ["O", 0.6517, 0.8443, 0.8878], ["Nb", 0.5667, 0.5167, 0.9701], ["Sm", 0.1036, 0.2029, 0.8798], ["O", 0.7109, 0.5629, 0.8963], ["Sm", 0.4101, 0.0093, 0.0361], ["Sm", 0.502, 0.6741, 0.2525], ["O", 0.9531, 0.1873, 0.9924], ["O", 0.3503, 0.5164, 0.2426], ["Sm", 0.2143, 0.9111, 0.8218], ["O", 0.871, 0.1408, 0.5706], ["Sm", 0.2315, 0.0538, 0.5554], ["Sm", 0.3952, 0.2665, 0.9399], ["Sm", 0.6455, 0.9401, 0.4878], ["O", 0.0232, 0.6649, 0.5773], ["Nb", 0.7478, 0.209, 0.2955], ["O", 0.7974, 0.0094, 0.066], ["O", 0.3568, 0.2682, 0.1366], ["O", 0.7644, 0.047, 0.3494], ["O", 0.1155, 0.3822, 0.5121], ["Nb", 0.384, 0.9184, 0.2961], ["Sm", 0.9882, 0.9691, 0.0354], ["Sm", 0.015, 0.6589, 0.0199], ["Sm", 0.49, 0.3726, 0.2419], ["O", 0.1543, 0.3755, 0.25], ["Sm", 0.7111, 0.8418, 0.0731], ["O", 0.7893, 0.6288, 0.6514], ["O", 0.0644, 0.062, 0.1878], ["Sm", 0.1356, 0.5862, 0.7155], ["Sm", 0.7526, 0.1633, 0.9639], ["Sm", 0.9196, 0.0054, 0.6926], ["Sm", 0.6419, 0.6988, 0.766], ["O", 0.5418, 0.3791, 0.8706], ["O", 0.5738, 0.3467, 0.5997], ["O", 0.8175, 0.8655, 0.5647], ["O", 0.9239, 0.4982, 0.125], ["O", 0.27, 0.1017, 0.9203], ["O", 0.3605, 0.3235, 0.3849], ["O", 0.5793, 0.8423, 0.6491], ["O", 0.7713, 0.3573, 0.3797], ["O", 0.5387, 0.1188, 0.9367], ["O", 0.6878, 0.7047, 0.2089], ["Sm", 0.9499, 0.293, 0.4868], ["Nb", 0.1261, 0.8004, 0.4864], ["O", 0.284, 0.4772, 0.6142], ["O", 0.2917, 0.3415, 0.7978], ["Sm", 0.5657, 0.9818, 0.7831], ["O", 0.5364, 0.6007, 0.6091], ["O", 0.2126, 0.9094, 0.4055], ["O", 0.0364, 0.009, 0.8459], ["O", 0.3726, 0.0662, 0.4071], ["O", 0.3846, 0.4566, 0.0125], ["O", 0.0916, 0.9033, 0.6159], ["O", 0.9844, 0.8086, 0.4016], ["O", 0.8986, 0.7969, 0.0664], ["O", 0.3389, 0.9311, 0.6622], ["O", 0.1925, 0.5863, 0.0614], ["O", 0.5012, 0.6556, 0.0576], ["O", 0.1445, 0.8131, 0.9738], ["O", 0.5145, 0.9176, 0.1868], ["O", 0.9938, 0.6051, 0.8412], ["O", 0.5936, 0.0862, 0.5957], ["O", 0.7636, 0.2578, 0.1419], ["Sm", 0.4509, 0.4559, 0.7111], ["Sm", 0.2373, 0.179, 0.2789], ["O", 0.4794, 0.6078, 0.8377], ["O", 0.7542, 0.0627, 0.7843], ["O", 0.4914, 0.8334, 0.4192], ["Sm", 0.7248, 0.2292, 0.6717], ["O", 0.8108, 0.6164, 0.4144], ["Sm", 0.7646, 0.5358, 0.2298], ["Sm", 0.4075, 0.7612, 0.5981], ["Sm", 0.9761, 0.0288, 0.3438], ["Nb", 0.1959, 0.3213, 0.6547], ["O", 0.3229, 0.2185, 0.6049], ["O", 0.5822, 0.2193, 0.3244], ["O", 0.5822, 0.5179, 0.3442], ["O", 0.1082, 0.1363, 0.4277], ["Nb", 0.2472, 0.4407, 0.113], ["O", 0.264, 0.7112, 0.7665], ["O", 0.1108, 0.1719, 0.6779], ["Sm", 0.8665, 0.4666, 0.7861], ["Sm", 0.3344, 0.696, 0.9583], ["O", 0.3008, 0.019, 0.1906]]}, "structure_after_r2scan": {"lattice_angstrom": [[11.366, -0.155, 0.15], [-0.155, 11.419, -0.559], [0.15, -0.559, 11.57]], "sites_fractional": [["O", 0.8373, 0.3099, 0.8359], ["O", 0.3389, 0.7645, 0.2176], ["O", 0.4283, 0.9169, 0.9362], ["O", 0.0605, 0.412, 0.7358], ["Nb", 0.8822, 0.6957, 0.5155], ["Sm", 0.6735, 0.4919, 0.5092], ["O", 0.2592, 0.6744, 0.4907], ["Sm", 0.4905, 0.2123, 0.4663], ["Sm", 0.9865, 0.2944, 0.1676], ["O", 0.1511, 0.3456, 0.0159], ["O", 0.8989, 0.1821, 0.3222], ["Sm", 0.2464, 0.4742, 0.4082], ["O", 0.6366, 0.4231, 0.0719], ["O", 0.8215, 0.3706, 0.5909], ["O", 0.7439, 0.8484, 0.8965], ["Nb", 0.569, 0.514, 0.9579], ["Sm", 0.0447, 0.2345, 0.8581], ["O", 0.713, 0.561, 0.8889], ["Sm", 0.4791, 0.0607, 0.0936], ["Sm", 0.5172, 0.6745, 0.2592], ["O", 0.9328, 0.1807, 0.0086], ["O", 0.347, 0.524, 0.2435], ["Sm", 0.2112, 0.9229, 0.8091], ["O", 0.8276, 0.0866, 0.5976], ["Sm", 0.2327, 0.0506, 0.5538], ["Sm", 0.3477, 0.2569, 0.9326], ["Sm", 0.6756, 0.9711, 0.4961], ["O", 0.0315, 0.6511, 0.5669], ["Nb", 0.7304, 0.1552, 0.2698], ["O", 0.6988, 0.0736, 0.1099], ["O", 0.3557, 0.2229, 0.1292], ["O", 0.7689, 0.9842, 0.3014], ["O", 0.1199, 0.3408, 0.4907], ["Nb", 0.3843, 0.9062, 0.2934], ["Sm", 0.0519, 0.0052, 0.0212], ["Sm", 0.0202, 0.6858, 0.0355], ["Sm", 0.4825, 0.3694, 0.209], ["O", 0.1521, 0.3949, 0.244], ["Sm", 0.7332, 0.8695, 0.1057], ["O", 0.7943, 0.6235, 0.6397], ["O", 0.0774, 0.1134, 0.1875], ["Sm", 0.1422, 0.6094, 0.7215], ["Sm", 0.7299, 0.2261, 0.9814], ["Sm", 0.8398, 0.9601, 0.7516], ["Sm", 0.6536, 0.7107, 0.7753], ["O", 0.5306, 0.3811, 0.8518], ["O", 0.5665, 0.3578, 0.5963], ["O", 0.8175, 0.8412, 0.5577], ["O", 0.9509, 0.5176, 0.1208], ["O", 0.2069, 0.1104, 0.9046], ["O", 0.3689, 0.3274, 0.3712], ["O", 0.5988, 0.8605, 0.6718], ["O", 0.6883, 0.1688, 0.4326], ["O", 0.5226, 0.1636, 0.9423], ["O", 0.7078, 0.7011, 0.1905], ["Sm", 0.9529, 0.2219, 0.5116], ["Nb", 0.1387, 0.7824, 0.4824], ["O", 0.2684, 0.4841, 0.6103], ["O", 0.2758, 0.3581, 0.7891], ["Sm", 0.5237, 0.0136, 0.7872], ["O", 0.5394, 0.6103, 0.6081], ["O", 0.2295, 0.8835, 0.4019], ["O", 0.0088, 0.0027, 0.8289], ["O", 0.3672, 0.0629, 0.4022], ["O", 0.3832, 0.4344, 0.0354], ["O", 0.1268, 0.8765, 0.6204], ["O", 0.9947, 0.7848, 0.3995], ["O", 0.9386, 0.8721, 0.1197], ["O", 0.3564, 0.9556, 0.6776], ["O", 0.2003, 0.6054, 0.0517], ["O", 0.5067, 0.6401, 0.0647], ["O", 0.1608, 0.8343, 0.975], ["O", 0.5312, 0.9064, 0.2047], ["O", 0.9936, 0.6325, 0.8512], ["O", 0.5633, 0.0969, 0.6117], ["O", 0.78, 0.2989, 0.1937], ["Sm", 0.4386, 0.4666, 0.7088], ["Sm", 0.2423, 0.1718, 0.2843], ["O", 0.4875, 0.6168, 0.8484], ["O", 0.7149, 0.0947, 0.8174], ["O", 0.4889, 0.8319, 0.4178], ["Sm", 0.7039, 0.2331, 0.6786], ["O", 0.822, 0.5917, 0.4001], ["Sm", 0.7744, 0.5232, 0.2036], ["Sm", 0.4245, 0.7732, 0.5962], ["Sm", 0.9716, 0.9826, 0.304], ["Nb", 0.1929, 0.3278, 0.6425], ["O", 0.3214, 0.2311, 0.5897], ["O", 0.5627, 0.1979, 0.26], ["O", 0.597, 0.505, 0.3283], ["O", 0.0928, 0.0855, 0.426], ["Nb", 0.2352, 0.466, 0.112], ["O", 0.2913, 0.7289, 0.7717], ["O", 0.0966, 0.184, 0.6604], ["Sm", 0.874, 0.4818, 0.7671], ["Sm", 0.3531, 0.7418, 0.9789], ["O", 0.3104, 0.9983, 0.19]]}, "run_times": ["r²SCAN and HSE06 on the channel's crystal in our DFT code (4 atoms): 11 s on 16 vCPUs (Intel Xeon).", "melt, quench and vibrations of the glass with PET-MAD, 6 runs (97 atoms): 1,228 to 1,365 s each on 4 vCPUs (AMD EPYC).", "r²SCAN relaxation of the glass in our DFT code, 6 runs (97 atoms): 435 to 869 s each on 16 vCPUs (Intel Xeon).", "levels of the glass in our DFT code, once with HSE06 and twice with dielectric-dependent PBE0, 6 runs (97 atoms): 341 to 503 s each on 16 vCPUs (Intel Xeon).", "melt and quench of the insulator on the channel with PET-MAD, 10 runs (274 atoms): 863 to 1,478 s each on 16 vCPUs (AMD EPYC).", "r²SCAN relaxation of the stack in our DFT code, 10 runs (364 atoms): 474 to 1,004 s each on 16 vCPUs (Intel Xeon)."]}